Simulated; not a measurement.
{"formula": "BaSrMgAsP", "space_group": "Cmc2_1", "property": "electric field gradients and quadrupole couplings", "method": {"name": "r²SCAN+rVV10", "program": "dft", "known_error": "In our tests on 74 crystals, 83 quadrupole couplings of various elements lay typically 10% from the measured ones, and within 25% four times in five, though small ones can be far off."}, "notes": ["The gradients are for atoms at rest. Vzz is the tensor's principal value of largest size. A coupling is the size of eQVzz/h, for the isotope's tabulated quadrupole moment Q (Stone, IAEA, INDC(NDS)-0833, 2021).", "The remaining notes are on the crystal's structure and ground state.", "The gap in r²SCAN+rVV10 is typically 20 to 30% too narrow, by our tests."], "caution": "Some of these results are doubtful; see the notes after them.", "values": {"sites": {"Ba": {"Vzz_1e21_V_per_m2": 9.56, "asymmetry": 0.6, "isotope": "137Ba", "quadrupole_coupling_size_MHz": 54.6, "highest_NQR_line_MHz": 28.9}, "Sr": {"Vzz_1e21_V_per_m2": 4.97, "asymmetry": 0.2, "isotope": "87Sr", "quadrupole_coupling_size_MHz": 36.7, "highest_NQR_line_MHz": 6.09}, "Mg": {"Vzz_1e21_V_per_m2": -0.67, "asymmetry": 0.97, "isotope": "25Mg", "quadrupole_coupling_size_MHz": 3.23, "highest_NQR_line_MHz": 0.859}, "As": {"Vzz_1e21_V_per_m2": -5.22, "asymmetry": 0.2, "Vzz_axis": "at 79° to its shortest bond (to Mg)", "isotope": "75As", "quadrupole_coupling_size_MHz": 39.2, "highest_NQR_line_MHz": 19.7}, "P": {"Vzz_1e21_V_per_m2": 2.79, "asymmetry": 0.66}}}, "structure": {"cell": {"a": 4.484, "b": 17.455, "c": 7.426}, "sites": [["Ba", "4a", 0, 0.1996, 0], ["Sr", "4a", 0, 0.0311, 0.3045], ["Mg", "4a", 0, 0.409, 0.155], ["As", "4a", 0, 0.1649, 0.5683], ["P", "4a", 0, 0.4462, 0.5091]], "relaxed_in": "r²SCAN+rVV10", "starting_structure": "a calculated one from the Open Quantum Materials Database"}, "ground_state": {"method": "r²SCAN+rVV10", "program": "dft", "energy_above_hull_meV_per_atom": 3, "magnetic_order": "none"}, "notes_on_the_results": {"notes": ["By Löwdin's projections, As's p orbital along the axis of Vzz holds 1.46 electrons, and the two across it 1.44 each on average. These counts move charge from anions to cations, so they compare only between sites with like neighbours, and to about 0.03 electron. In our tests an imbalance of under 0.2 electron followed the gradient poorly.", "Where the asymmetry is near 1, Vzz's sign and axis say little."]}, "run_times": {"this_property": ["r²SCAN+rVV10 single point with electric field gradients (10 atoms, 160 k-points): 31 s on 4 vCPUs (AMD EPYC).", "r²SCAN+rVV10 single point (10 atoms, 160 k-points): 35 s on 4 vCPUs (AMD EPYC).", "Together these used 4.4 vCPU-minutes."]}}